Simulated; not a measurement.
{"material": "amorphous Ta₆₇Bi₁₇Si₁₆ oxide", "nominal_atomic_percent": {"Bi": 5.23, "O": 69.23, "Si": 4.92, "Ta": 20.62}, "how_its_cells_were_made": "The learned potential PET-MAD-S 1.6 cooled 6 melts of about 101 atoms (starting temperature 3900 to 4500 K) at 85 to 98 K/ps, with its pressure corrected to DFT's, to 45% of their starting temperature, and then to 300 K in a few ps. VASP, in r²SCAN+rVV10 without spin, then relaxed each glass's atoms and volume at 0 K. Springs kept the hot anions from pairing. So fast a quench leaves more disorder than a real glass has, and the composition may really crystallise or unmix.", "cell": "Number 6 of 6. One cell's values scatter about the glass's.", "atoms_in_the_cell": {"Bi": 5, "O": 70, "Si": 5, "Ta": 21}, "structure": {"method": "A learned potential's quench, last relaxed in r²SCAN+rVV10 by our DFT code.", "cubic_cell_side_angstrom": 11.445, "positions_angstrom": {"Bi": [[6.13, 9.34, 10.53], [6.27, 5.96, 11.18], [10.37, 0.52, 0.61], [3.28, 4.3, 4.55], [0.29, 6.01, 4.4]], "O": [[5.94, 1.11, 3.27], [6.52, 8.07, 0.81], [2.21, 5.76, 3.18], [2.36, 7.47, 7.61], [8.97, 7.74, 8.04], [6.38, 9.93, 6.1], [8.08, 4.79, 6.57], [7.0, 0.61, 0.98], [9.08, 8.64, 0.29], [10.61, 9.35, 9.44], [3.17, 3.07, 2.48], [3.66, 0.4, 1.97], [8.88, 2.45, 8.13], [10.84, 4.95, 6.28], [4.57, 0.53, 7.81], [0.16, 1.25, 4.06], [1.91, 8.53, 10.25], [3.67, 5.79, 9.31], [5.5, 2.98, 8.02], [8.99, 1.38, 2.64], [2.77, 3.67, 7.82], [1.67, 6.56, 0.65], [3.05, 9.7, 6.13], [4.6, 7.97, 4.93], [4.8, 10.25, 3.66], [9.19, 4.15, 2.75], [9.55, 6.97, 2.72], [7.71, 3.78, 10.69], [11.28, 0.4, 10.13], [2.15, 10.65, 3.92], [3.19, 8.03, 2.38], [11.28, 3.03, 7.7], [1.42, 10.69, 0.37], [6.94, 7.67, 3.49], [0.94, 5.35, 9.05], [1.96, 2.84, 5.32], [4.55, 10.37, 11.33], [4.95, 7.66, 10.32], [3.38, 1.88, 11.22], [8.11, 9.93, 2.45], [8.9, 1.71, 10.96], [11.26, 9.86, 5.95], [5.55, 3.17, 0.49], [8.71, 10.49, 7.22], [10.77, 5.3, 1.09], [9.2, 5.0, 8.81], [6.93, 0.96, 7.03], [1.7, 8.03, 4.72], [7.98, 0.03, 4.8], [8.63, 8.52, 5.27], [0.28, 4.02, 3.66], [4.55, 5.26, 6.39], [9.57, 2.66, 5.08], [6.22, 5.37, 8.77], [4.1, 9.3, 8.57], [6.72, 7.08, 6.65], [1.32, 9.89, 8.05], [10.97, 3.67, 10.53], [1.8, 5.38, 5.82], [11.2, 2.19, 1.5], [7.72, 7.02, 9.92], [11.18, 7.52, 6.75], [3.72, 1.18, 4.52], [1.9, 0.56, 6.74], [8.07, 6.05, 1.12], [6.32, 1.16, 9.67], [10.8, 6.74, 10.42], [3.99, 5.52, 1.28], [2.03, 4.1, 11.42], [2.56, 11.29, 9.6]], "Si": [[7.52, 11.09, 6.3], [5.86, 1.44, 8.11], [4.5, 0.38, 3.36], [9.41, 5.5, 1.92], [2.78, 6.51, 1.84]], "Ta": [[7.61, 0.25, 2.95], [3.14, 0.08, 0.19], [3.24, 7.72, 9.26], [4.45, 4.59, 8.02], [9.34, 3.32, 9.74], [9.53, 7.92, 10.07], [1.82, 0.99, 4.94], [1.26, 8.59, 6.48], [9.57, 3.56, 6.65], [6.92, 2.02, 11.23], [0.57, 5.26, 11.06], [0.85, 10.28, 9.92], [7.76, 6.07, 7.96], [6.41, 8.23, 5.23], [3.12, 10.81, 7.71], [1.06, 4.42, 7.45], [10.54, 2.69, 3.24], [3.23, 9.09, 4.01], [3.62, 3.55, 0.84], [8.07, 8.04, 1.99], [9.73, 8.96, 6.62]]}}, "density": {"method": "The volume that VASP's r²SCAN+rVV10 gave after the learned potential's quench.", "known_error": "It was 4% from the measured density (root mean square) in 45 oxide glasses and dense films.", "g_per_cm3": 6.76}, "thermal_conductivity": {"method": "Calculated by the harmonic theory of Allen and Feldman, in r²SCAN+rVV10 without spin, by our plane-wave PAW DFT code. That relaxed the cell's atoms again at its volume, to 0.003 eV/Å, and found its force constants by perturbation theory, at 500 eV and Γ. They were interpolated to 4×4×4 wavevectors, with the long-ranged forces of the Born charges. A mode's diffusivity sums its couplings to the others by the heat flux, and we gave that sum's delta function a Gaussian's standard deviation of 1.1 meV, which is four spacings of the lower half of the modes. The modes have Bose–Einstein statistics, and the structure is frozen at every temperature. Anharmonicity, the long free paths of sound waves, any electrons' heat and a film's interfaces are left out.", "known_error": "It usually reads low, and it failed its check on films. For about 55 bulk oxide glasses at room temperature, it gave a median 0.8 of the measured value, and 0.65 to 1.1 for eight in ten. About a quarter of those were measured as diffusivities, which we multiplied by our own heat capacities. For 19 oxide and nitride films the median was 0.8 too, but that range was 0.5 to 1.6, and it predicted the changes between one laboratory's films no better than assuming none. In–Zn and In–Ga–Zn oxides read 0.45 to 0.75, and no oxide of Hf or Zr could be checked. Other temperatures are nearly unchecked, and the cold values can be much lower still, as Si₃N₄'s was at 100 K.", "cautions": ["Some of these results are doubtful; see the notes after them."], "at_300_k_w_per_m_k": 0.557, "along_x_y_and_z_at_300_k_w_per_m_k": [0.562, 0.539, 0.571], "by_temperature_w_per_m_k": {"100 K": 0.306, "150 K": 0.399, "200 K": 0.467, "250 K": 0.518, "300 K": 0.557, "400 K": 0.61, "500 K": 0.641, "600 K": 0.661}, "notes_on_the_results": {"cautions": ["In this cell, some interpolated modes away from Γ are imaginary, and are left out."]}}, "dielectric_response": {"method": "Perturbation theory in r²SCAN+rVV10 by our DFT code, on a shifted 2×2×2 mesh, with the ions' part from the harmonic modes at Γ. One soft mode can dominate that part in a cell.", "known_error": "These weren't themselves checked against measurements. In 356 oxide cells both constants were a median 2% above those of a method in VASP, whose static constant erred by about 25% against measured oxides. That one was 1.6 to 1.8 times too high for five of nine films with much La or Zr, and only 0.4 to 0.6 of the four highest measured constants, those of Nb₂O₅, SrTa₂O₆, LaLuO₃ and a bismuth borate.", "electronic_dielectric_constant": 3.88, "static_dielectric_constant": 15.5, "mean_born_charges_e": {"Bi": 4.13, "O": -2.32, "Si": 3.99, "Ta": 5.81}}, "run_times": ["r²SCAN+rVV10 relaxation, perturbation theory with a field and Allen–Feldman sums in our DFT code (101 atoms): 647 s on 16 vCPUs (AMD EPYC)."]}